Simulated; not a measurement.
{"formula": "SrAg2SiSe4", "space_group": "I222", "property": "surface energy and band edges", "of": {"face": "(0 0 1)", "termination": "Ag, with 2 Se at 0.22 Å beneath it as cut"}, "method": {"name": "r²SCAN+rVV10 on a slab, with HSE06 for the band edges that are marked so", "program": "dft", "known_error": "In our tests on ten faces, ionisation energies were on average 0.4 eV off in HSE06 and 0.8 in r²SCAN, and up to 1.1 and 1.7 too low (MgO), and seven faces' affinities 0.3 and 0.4 eV off on average, and up to 0.9 and 1.2; the surface energy is untested."}, "notes": ["Those differ slightly, which adds to the error of any difference between the runs, and can by itself fail a check.", "The cut breaks 8.0 Ag–Se (2.81 Å) and 8.0 Sr–Se (3.25 Å) bonds per nm², for the two new faces together.", "The slab is bare and stoichiometric. A learned potential (PET-OMat) chose its cut and starting positions, from which r²SCAN+rVV10 relaxed it, with its middle held. A reconstruction may have been missed.", "The remaining notes are on the crystal's structure and ground state.", "r²SCAN+rVV10 puts Cu's and Ag's filled d levels too high, so such a compound's gap is typically 0.6 to 1.1 eV too narrow, and can close."], "values": {"surface_energy_J_per_m2": 0.5, "ionisation_energy_eV": 4.43, "electron_affinity_eV": 3.93, "ionisation_energy_hse06_eV": 4.71, "electron_affinity_hse06_eV": 3.74, "gap_at_face_eV": 0.5, "tensile_surface_stress_averaged_over_directions_N_per_m": 1.4, "outer_atoms_move_out_from_slab_middle_A": {"Ag": -0.27}}, "structure": {"cell": {"a": 7.057, "b": 7.105, "c": 7.842}, "sites": [["Ag", "4i", 0, 0, 0.3091], ["Sr", "2b", 0.5, 0, 0], ["Si", "2d", 0, 0.5, 0], ["Se", "8k", 0.1868, 0.3097, 0.1624]], "relaxed_in": "r²SCAN+rVV10", "starting_structure": "a calculated one, made by putting other elements into a structure from the Materials Project or the Crystallography Open Database and relaxing it with the learned potential PET-OMat", "slab": {"atoms": 40, "thickness_A": 19.6, "surface_cell": {"a": 7.06, "b": 7.11, "gamma": 90.0}}}, "ground_state": {"method": "r²SCAN+rVV10", "program": "dft", "energy_above_hull_meV_per_atom": 0, "magnetic_order": "none"}, "run_times": {"this_property": ["The learned potential PET-OMat, first guess at the structure, which DFT may not use (8 atoms): 8 s on 4 vCPUs (AMD EPYC).", "The learned potential PET-OMat, screening and relaxations of candidate slabs, 3 runs (at most 128 atoms): from 48 s (1 face) to 4.6 min (12 faces) on 16 vCPUs (AMD EPYC), summing to 6.8 min.", "r²SCAN+rVV10 relaxation in a fixed cell, 2 runs (24 atoms, cell with vacuum, 5 steps): 56 s (16 k-points) and 89 s (12 k-points) on 4 vCPUs.", "r²SCAN+rVV10 relaxation in a fixed cell, 3 runs (cell with vacuum, 6 steps): from 41 s (40 atoms, 16 k-points) to 3.2 min (64 atoms, 12 k-points) on 16 vCPUs, summing to 4.6 min.", "r²SCAN+rVV10 relaxation in a fixed cell (48 atoms, 12 k-points, cell with vacuum, 7 steps): 7 s on one H100 GPU.", "r²SCAN+rVV10 single point, 8 runs: from 13 s (8 atoms, 144 k-points) to 3.5 min (48 atoms, 12 k-points, cell with vacuum) on 4 vCPUs, summing to 8.8 min.", "r²SCAN+rVV10 single point, 4 runs (cell with vacuum): from 31 s (40 atoms, 16 k-points) to 2.2 min (64 atoms, 12 k-points) on 16 vCPUs, summing to 4.2 min.", "r²SCAN+rVV10 single point with band energies, 3 runs (cell with vacuum): from 75 s (40 atoms, 16 k-points, bands at 16 k-points) to 2.5 min (64 atoms, 12 k-points, bands at 14 k-points) on 16 vCPUs (Intel Xeon), summing to 5.5 min.", "r²SCAN+rVV10 single point with band energies, 2 runs (8 atoms, bands at 1 k-point): 8 s (96 k-points) and 8 s (108 k-points) on 4 vCPUs (AMD EPYC).", "HSE06 single point (8 atoms, 96 k-points): 23 s on 16 vCPUs (AMD EPYC).", "HSE06 single point (8 atoms, 96 k-points): 18 min on 16 vCPUs (AMD EPYC).", "HSE06 single point, 3 runs (cell with vacuum): from 85 s (24 atoms, 9 k-points) to 7.8 min (48 atoms, 6 k-points) on 16 vCPUs (Intel Xeon), summing to 11 min.", "Together these used 14 vCPU-hours and 7 s of an H100.", "These runs were for 3 cuts of its faces together."]}}